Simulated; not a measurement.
{"formula": "AgGaTe2", "space_group": "I-42d", "property": "relaxed structure and ground state", "method": {"name": "BLYP", "program": "dft", "in_general": "The crystal is relaxed with density functional theory in a plane-wave PAW code, using BLYP, a GGA functional, with spin. DFT starts from a learned potential's guess (PET-MAD or PET-OMat) where that lies near the starting structure, and from the starting structure too where the guess goes far. A few collinear magnetic orders are tried wherever a moment survives, and the relaxation keeps the starting symmetry unless such an order lowers it. All this is at 0 K, for perfectly ordered crystals, without zero-point energy, spin–orbit coupling, a Hubbard U or long-range dispersion forces."}, "structure": {"cell": {"a": 6.567, "c": 12.639}, "sites": [["Ag", "4a", 0, 0, 0], ["Ga", "4b", 0, 0, 0.5], ["Te", "8d", 0.268, 0.25, 0.125]], "relaxed_in": "BLYP", "starting_structure": "a measured one from the Crystallography Open Database", "before_relaxation": {"space_group": "I-42d", "cell": {"a": 6.288, "c": 11.94}, "sites": [["Ag", "4a", 0, 0, 0], ["Ga", "4b", 0, 0, 0.5], ["Te", "8d", 0.26, 0.25, 0.125]]}}, "values": {"volume_Å3_per_atom": 34.07, "density_g_per_cm3": 5.27, "formation_energy_eV_per_atom": -0.353, "band_gap_eV": 0.0, "magnetic_order": "none"}, "measured": ["Measured at an unlisted temperature: a = 6.288 Å and c = 11.940 Å (Hahn et al., Zeitschrift für anorganische und allgemeine Chemie, 1953; COD 1509354). The relaxed volume is 15.5% larger. In the measured cell, the relaxed fractional coordinates put every atom within 0.05 Å of its measured place."], "notes_on_the_results": {"notes": ["Relaxed AgGaTe₂: space group I-42d, 8 atoms in the primitive cell, 34.07 Å³ per atom, 5.27 g/cm³", "Neighbours: Ag has 4 Te at 2.88 Å [AgTe₄ tetrahedron]. Ga has 4 Te at 2.74 Å [GaTe₄ tetrahedron]. Te has 2 Ga at 2.74 Å and 2 Ag at 2.88 Å.", "Formation energy: −0.353 eV per atom, from fcc Ag (space group Fm-3m), α-Ga (space group Cmce) and trigonal Te (space group P3_121).", "Magnetism: no moments survive from a start with parallel spins.", "Band gap (BLYP): none, or under 0.05 eV, as the valence and conduction bands touch or nearly do. They are at most 0.01 eV apart, and the search goes no further. The density of states at the Fermi level, averaged over about 0.1 eV, is under 0.02 per eV per atom."]}, "run_times": {"this_calculation": ["BLYP single point, 5 runs (8 atoms): from 4 s (75 k-points, light settings) to 8 s (128 k-points) on 4 vCPUs (AMD EPYC), summing to 33 s.", "BLYP relaxation (8 atoms, 75 k-points, 7 steps): 26 s on 4 vCPUs (AMD EPYC).", "BLYP single point with band energies, 4 runs (8 atoms, 5×5×5 k-mesh): from 9 s (bands at 22 k-points) to 18 s (bands at 61 k-points) on 4 vCPUs (AMD EPYC), summing to 47 s.", "BLYP single point with band energies (8 atoms, 5×5×5 k-mesh, bands at 279 k-points): 21 s on 16 vCPUs (AMD EPYC).", "Together these used 13 vCPU-minutes."]}}